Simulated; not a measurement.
{"formula": "Fe(SeO4)F", "space_group": "P-1", "property": "magnetic ordering temperature, exchange couplings and magnons", "method": {"name": "r²SCAN+U (U = 2.5 eV on Fe) fit to collinear orders' energies, with a classical Monte Carlo", "program": "The DFT code and UppASD 6.0.2", "known_error": "On oxides and fluorides with a U it was mostly too low, and came within a quarter of the measured ordering temperature for 7 of 9 in our first test but only 1 of 11 in a second, where it gave 0.1 to 2 times the measured one, and it was far too high for a ferromagnetic iodide."}, "notes": ["The couplings are from the energies of collinear orders, with the relaxed crystal held. 22 runs were made, in cells of up to 28 atoms. The k-meshes have 30 to 60 points.", "The magnons are from linear spin-wave theory without anisotropy.", "The Curie–Weiss temperature is much rougher than an ordering temperature, and can have the wrong sign where couplings compete.", "A coupling's neighbours are the number of such pairs that an atom of its first site has, on average.", "With the same couplings, quantum spins S would have mean-field and Curie–Weiss temperatures (S + 1)/S times as large as these classical ones.", "With a U the couplings and magnons may still be too strong. Classical spins order too low, which can hide that in the temperature.", "An element's sites are numbered as they come in the structure.", "The remaining notes are on the crystal's structure and ground state.", "In our tests on oxides, the gap in r²SCAN with a U missed measured ones by 0.5 eV on average, and was about as often too wide as too narrow.", "r²SCAN+U can choose the wrong magnetic order, or give one to a crystal that really has none."], "caution": "Some of these results are doubtful; see the notes after them.", "values": {"neel_temperature_K": 109, "mean_field_temperature_K": 201, "curie_weiss_temperature_K": -220, "model_keeps_the_order": true, "magnon_bandwidth_meV": 22, "fastest_magnon_speed_km_per_s": 11, "slowest_magnon_speed_km_per_s": 4.2, "mean_spins_with_what_they_induce_μB": {"Fe1": 5.0, "Fe2": 5.0}, "chief_couplings": [{"pair": "Fe1–Fe2", "distance_Å": 3.68, "neighbours": 2, "spins": "opposed", "J_meV": -20.7}, {"pair": "Fe1–Fe2", "distance_Å": 5.43, "neighbours": 2, "spins": "parallel", "J_meV": -0.41}, {"pair": "Fe1–Fe2", "distance_Å": 5.6, "neighbours": 2, "spins": "parallel", "J_meV": -0.6}, {"pair": "Fe1–Fe2", "distance_Å": 6.28, "neighbours": 2, "spins": "opposed", "J_meV": -2.8}, {"pair": "Fe2–Fe2", "distance_Å": 5.34, "neighbours": 2, "spins": "opposed", "J_meV": -3.1}, {"pair": "Fe2–Fe2", "distance_Å": 7.04, "neighbours": 2, "spins": "parallel", "J_meV": -0.08}, {"pair": "Fe2–Fe2", "distance_Å": 7.37, "neighbours": 2, "spins": "parallel", "J_meV": -0.15}, {"pair": "Fe1–Fe1", "distance_Å": 5.39, "neighbours": 2, "spins": "opposed", "J_meV": -4.2}, {"pair": "Fe1–Fe1", "distance_Å": 7.37, "neighbours": 2, "spins": "parallel", "J_meV": -0.22}]}, "structure": {"cell": {"a": 5.385, "b": 5.336, "c": 7.593, "alpha": 66.85, "beta": 68.21, "gamma": 82.11}, "sites": [["Fe", "1a", 0, 0, 0], ["Fe", "1g", 0, 0.5, 0.5], ["Se", "2i", 0.3584, 0.0596, 0.2644], ["O", "2i", 0.2216, 0.1941, 0.439], ["O", "2i", 0.3268, 0.8444, 0.8442], ["O", "2i", 0.2182, 0.1719, 0.0882], ["O", "2i", 0.3353, 0.7257, 0.3789], ["F", "2i", 0.0423, 0.3386, 0.7651]], "relaxed_in": "r²SCAN+U (U = 2.5 eV on Fe)", "starting_structure": "a calculated one from the Open Quantum Materials Database"}, "ground_state": {"method": "r²SCAN+U", "program": "dft", "energy_above_hull_meV_per_atom": 0, "magnetic_order": "antiferromagnetic"}, "notes_on_the_results": {"notes": ["They are fitted to E = −Σ J e·e over pairs of unit vectors, so a positive J favours parallel spins. There are 12 couplings, out to 7.4 Å, which take in those of longer bonds. Of the couplings, 3 are too small to tell from none, and taken as none. The fit has no separate term for one bond within that reach, at 7.34 Å, so its coupling is either missing or taken in by others. The fit misses the energies by 0.03 meV per spin, where those energies span 54 meV per spin.", "All of one atom's couplings add up to: Fe1 +53.2, Fe2 +50.9 meV. In such a sum each counts as positive where it favours this order. In the model, parallel spins lie 54 meV per spin above this order, with the structure held.", "In the model this order is stable against every small turn, so no spiral, canting or other order lies lower.", "The remaining notes are on the crystal's structure and ground state.", "The crystal's relaxation moved far from the starting structure."]}, "run_times": {"this_property": ["r²SCAN+U single point, 22 runs (spin-polarised): from 7 s (14 atoms, 60 k-points) to 30 s (28 atoms, 30 k-points) on 16 vCPUs, summing to 6.3 min.", "UppASD, classical Heisenberg Monte Carlo temperature scan with the model's ground state and spin waves (4 spins and 26 couplings per cell, supercells of some thousands of spins): 18 s on 16 vCPUs (Intel Xeon).", "Together these used 1.8 vCPU-hours."]}}